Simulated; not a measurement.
{"material": "amorphous SiO₂/largely crystalline HfO₂ with an oxide layer of Li", "family": "dipole layers between amorphous silica and largely crystalline hafnia", "design": {"dopant": "Li", "codopant": null, "share": 50}, "added_cations_1e14_per_cm2": {"Li": 7.26}, "method": "Learned potentials made this structure. NEP89 quenched the two films, and PET-MAD relaxed them, and then, with every mass set to 25 u, melted the middle of the stack at 5000 K, held it at 3200 K for 4.5 ps, cooled it to 1400 K in 9 ps and then to 100 K, and relaxed it. r²SCAN at 500 eV (PAW, Γ point, dipole correction) then relaxed it for up to 12 steps, towards 0.12 eV/Å. Atoms tagged 0 stayed where the potentials put them, and those tagged 2 moved as one body. The undoped stacks' and crystalline oxides' values were calculated beforehand in the DFT code, with the same PAW files. A threshold shift is the vacuum step of a blank, which is the same stack with a layer of HfO₂, less this stack's.", "check_against_measurements": "This method missed its check: for six elements, differences between mean shifts were 0.32 V off, where 0.25 was allowed and predicting no change gives 0.44. That supports a large change's direction, and not its size. The other quantities are unchecked. No measured shift was compared for Li.", "limits": "There is no silicon channel, gate metal or fixed charge, and the layer was put at the interface by hand. The potentials have no explicit long-range electrostatics. PET-MAD's energies favour large dipoles more than r²SCAN's do, so it probably exaggerates differences between layers. The slab's free faces can set its gap. The melt's height is fixed by an assumed volume for each oxide, which the added thickness mostly repeats.", "note": "This is one small glass. Its step scatters from glass to glass by 0.6 to 1.2 V, depending on the layer, so only the mean of many is a prediction. A state's shares are as the DFT code divides it among the atoms, and another division would give other shares.", "zero_of_the_shifts": "The blank only adds HfO₂ to HfO₂, which should shift nothing, yet its vacuum step lies 0.26 ± 0.05 V from that of the stack with no layer, for an unknown cause. So the zero of these shifts is unsure by about that much, and those from the blank were mostly more negative than the measured ones.", "threshold_shift_of_all_cells_V": {"mean": -0.852, "standard_error": 0.079, "cells": 126, "mean_from_the_stack_with_no_layer": -0.586}, "r2SCAN": {"vacuum_step_hafnia_less_silica_eV": -0.942, "slab_gap_eV": 3.881, "highest_filled_state_shares": {"O": 0.93, "Si": 0.05, "Hf": 0.0, "Li": 0.02}, "lowest_empty_state_shares": {"O": 0.39, "Si": 0.0, "Hf": 0.61, "Li": 0.0}, "threshold_shift_V": -0.677, "largest_force_left_eV_per_angstrom": 0.068, "dopants": {"Li": {"effective_coordination_number": 3.08, "oxygen_bond_angstrom": 1.96, "share_of_its_oxygens_on_Si": 0.61, "share_of_its_oxygens_on_Hf": 0.57}}, "Si_O_Si_bridges": 42, "oxygens_on_one_Si": 13, "O_O_bonds": 0}, "structure_from_the_learned_potentials": {"cell_angstrom": [10.5, 10.5, 28.0], "elements": "O O O O O O Si Si O Si Si O Si Si O O O Si O O O O O Si O Si O O O O O O Si O O Si Si Si O Si O O O O Si O O O Si O O Si Si Si O Si O O O Si O Si O O O Si O O O Si O O O Hf O Hf O O Hf O O O O O Hf Hf O O O O O O Hf O Hf O O O O Hf O O O O O O Hf Hf Hf Hf O O Hf O O O Hf Hf O O O Hf O O O Hf Hf Hf O Hf O O O Hf Hf O O Hf O O O O O Hf Li O Li Li O Li Li Li Li Li O O", "tags": "010010110101110000001111100001100101110110010101000011100010001111111111211221122212122212112112111122211112121122222122212122222121121112112111111111111111", "positions_angstrom": [[6.141, 8.973, 7.687], [8.863, 0.34, 11.544], [9.391, 1.949, 9.447], [10.166, 5.298, 6.641], [0.695, 7.585, 10.174], [6.963, 2.756, 8.8], [8.353, 3.331, 9.798], [8.916, 1.31, 15.544], [1.742, 6.793, 5.869], [3.93, 9.248, 11.02], [8.683, 5.002, 7.247], [6.754, 1.896, 11.992], [7.702, 8.856, 13.983], [2.353, 1.027, 12.608], [5.403, 3.307, 6.842], [3.148, 7.397, 8.046], [1.824, 9.548, 8.37], [3.17, 6.574, 6.641], [3.683, 3.306, 8.82], [4.172, 9.455, 9.436], [7.45, 7.752, 12.781], [2.544, 1.97, 16.026], [7.033, 10.262, 13.463], [2.878, 4.042, 10.11], [2.979, 7.985, 11.308], [0.199, 6.823, 6.391], [8.494, 9.266, 6.963], [4.538, 7.1, 5.913], [6.724, 8.22, 5.392], [3.16, 4.722, 13.939], [9.375, 3.485, 11.219], [7.877, 6.436, 7.026], [0.592, 8.653, 8.957], [1.42, 3.357, 10.161], [10.077, 9.801, 9.44], [9.03, 0.429, 9.911], [1.861, 6.861, 11.079], [7.822, 0.925, 12.642], [7.638, 0.006, 9.201], [5.89, 7.495, 12.278], [5.472, 3.707, 13.561], [3.407, 5.007, 6.893], [8.854, 4.558, 8.82], [2.513, 5.632, 10.225], [5.357, 8.448, 6.33], [5.046, 7.143, 13.592], [4.016, 9.436, 6.672], [3.205, 0.068, 11.623], [8.147, 7.855, 6.181], [7.968, 3.675, 6.562], [6.979, 1.038, 6.854], [7.304, 10.127, 7.675], [3.993, 3.674, 13.011], [6.453, 5.716, 9.974], [8.49, 2.484, 16.575], [4.506, 4.257, 7.808], [0.11, 7.644, 7.793], [5.345, 5.358, 8.722], [5.356, 8.923, 11.682], [3.329, 9.028, 8.12], [9.567, 7.525, 5.413], [6.842, 2.643, 7.19], [7.074, 4.263, 10.609], [1.556, 9.881, 16.296], [3.44, 2.124, 13.155], [1.608, 0.796, 15.482], [5.592, 6.27, 11.264], [3.9, 3.781, 11.355], [7.573, 6.769, 9.703], [0.462, 3.108, 11.454], [1.072, 6.567, 12.445], [0.978, 1.578, 11.919], [10.245, 3.424, 22.606], [10.273, 8.432, 16.092], [1.188, 7.72, 17.42], [10.243, 10.114, 21.081], [4.994, 8.996, 20.794], [6.646, 5.132, 18.946], [4.958, 6.295, 18.401], [4.993, 6.274, 20.594], [4.994, 3.744, 20.784], [6.741, 3.425, 22.604], [3.381, 4.942, 18.928], [8.493, 8.999, 20.788], [4.821, 1.003, 18.48], [6.743, 4.863, 21.075], [10.246, 6.23, 22.546], [10.241, 0.981, 22.558], [10.161, 2.567, 18.507], [1.492, 8.994, 20.789], [10.19, 5.446, 18.835], [8.805, 8.019, 17.343], [1.492, 7.522, 22.178], [4.62, 7.582, 16.675], [3.422, 3.416, 17.244], [8.494, 3.749, 20.792], [8.446, 0.023, 16.46], [10.492, 4.139, 15.174], [6.914, 8.43, 15.305], [6.729, 9.135, 17.122], [5.001, 1.023, 20.597], [8.493, 6.276, 20.592], [3.24, 8.67, 22.608], [6.848, 0.125, 18.753], [10.367, 6.883, 14.942], [3.293, 10.122, 18.924], [4.264, 6.247, 15.109], [1.493, 2.275, 22.183], [8.264, 6.393, 18.473], [4.993, 7.523, 22.181], [6.554, 7.665, 18.469], [8.355, 5.135, 16.984], [10.245, 4.861, 21.075], [3.244, 6.227, 22.55], [1.498, 6.271, 20.592], [10.242, 8.671, 22.605], [3.243, 10.108, 21.08], [1.153, 5.466, 14.209], [6.742, 6.231, 22.549], [6.744, 8.672, 22.607], [8.494, 1.029, 20.597], [1.652, 6.121, 18.505], [1.495, 3.742, 20.788], [4.758, 5.021, 16.702], [3.244, 3.422, 22.605], [3.244, 4.86, 21.075], [8.492, 7.526, 22.177], [4.995, 2.277, 22.179], [3.246, 0.98, 22.549], [8.844, 1.06, 18.503], [1.489, 1.022, 20.6], [8.57, 1.669, 13.968], [1.575, 4.56, 17.199], [6.744, 10.114, 21.082], [9.992, 4.014, 17.082], [10.095, 10.248, 18.946], [4.914, 10.082, 16.978], [8.494, 2.276, 22.184], [2.443, 6.755, 15.208], [3.199, 2.24, 18.739], [6.748, 0.982, 22.557], [3.276, 7.436, 18.801], [1.927, 0.271, 13.967], [3.103, 8.87, 17.408], [5.466, 1.722, 13.488], [0.856, 3.931, 12.767], [6.663, 3.893, 17.095], [6.959, 3.773, 12.46], [9.284, 9.084, 14.259], [10.371, 2.803, 13.973], [1.387, 2.1, 19.156], [9.29, 6.428, 9.667], [10.078, 7.687, 13.168], [5.802, 2.625, 10.441], [5.291, 2.503, 17.284], [0.051, 1.316, 15.452]]}, "structure_after_r2SCAN": {"cell_angstrom": [10.5, 10.5, 28.0], "elements": "O O O O O O Si Si O Si Si O Si Si O O O Si O O O O O Si O Si O O O O O O Si O O Si Si Si O Si O O O O Si O O O Si O O Si Si Si O Si O O O Si O Si O O O Si O O O Si O O O Hf O Hf O O Hf O O O O O Hf Hf O O O O O O Hf O Hf O O O O Hf O O O O O O Hf Hf Hf Hf O O Hf O O O Hf Hf O O O Hf O O O Hf Hf Hf O Hf O O O Hf Hf O O Hf O O O O O Hf Li O Li Li O Li Li Li Li Li O O", "tags": "010010110101110000001111100001100101110110010101000011100010001111111111211221122212122212112112111122211112121122222122212122222121121112112111111111111111", "positions_angstrom": [[6.141, 8.973, 7.687], [8.804, 0.305, 11.501], [9.391, 1.949, 9.447], [10.166, 5.298, 6.641], [0.661, 7.563, 10.177], [6.963, 2.756, 8.8], [8.34, 3.334, 9.794], [8.986, 0.909, 15.458], [1.742, 6.793, 5.869], [3.881, 9.187, 11.002], [8.683, 5.002, 7.247], [6.695, 1.861, 12.114], [7.676, 8.699, 13.91], [2.254, 0.886, 12.571], [5.403, 3.307, 6.842], [3.148, 7.397, 8.046], [1.824, 9.548, 8.37], [3.17, 6.574, 6.641], [3.683, 3.306, 8.82], [4.172, 9.455, 9.436], [7.33, 7.6, 12.742], [2.612, 1.464, 15.886], [6.988, 10.112, 13.408], [2.822, 3.973, 10.096], [2.946, 7.912, 11.229], [0.199, 6.823, 6.391], [8.494, 9.266, 6.963], [4.538, 7.1, 5.913], [6.724, 8.22, 5.392], [2.966, 4.545, 13.908], [9.333, 3.466, 11.205], [7.877, 6.436, 7.026], [0.592, 8.653, 8.957], [1.388, 3.244, 10.146], [10.077, 9.801, 9.44], [9.03, 0.428, 9.897], [1.815, 6.797, 11.075], [7.77, 0.806, 12.636], [7.638, 0.006, 9.201], [5.76, 7.373, 12.318], [5.288, 3.709, 13.635], [3.407, 5.007, 6.893], [8.854, 4.558, 8.82], [2.43, 5.553, 10.213], [5.357, 8.448, 6.33], [4.942, 6.92, 13.626], [4.016, 9.436, 6.672], [3.105, 0.011, 11.524], [8.147, 7.855, 6.181], [7.968, 3.675, 6.562], [6.979, 1.038, 6.854], [7.304, 10.127, 7.675], [3.835, 3.528, 12.994], [6.415, 5.688, 9.992], [8.295, 1.978, 16.456], [4.506, 4.257, 7.808], [0.11, 7.644, 7.793], [5.345, 5.358, 8.722], [5.242, 8.83, 11.767], [3.329, 9.028, 8.12], [9.567, 7.525, 5.413], [6.842, 2.643, 7.19], [7.042, 4.228, 10.622], [1.404, 9.474, 16.183], [3.342, 1.97, 13.159], [1.554, 0.393, 15.386], [5.486, 6.19, 11.249], [3.815, 3.675, 11.361], [7.519, 6.752, 9.726], [0.408, 3.049, 11.435], [1.122, 6.517, 12.492], [0.886, 1.517, 11.945], [10.057, 2.661, 22.495], [10.02, 8.199, 16.275], [0.886, 7.262, 17.495], [10.056, 9.352, 20.969], [4.806, 8.233, 20.682], [6.507, 4.388, 18.84], [4.846, 5.593, 18.349], [4.805, 5.511, 20.483], [4.806, 2.982, 20.673], [6.554, 2.662, 22.492], [3.2, 4.271, 18.854], [8.306, 8.237, 20.676], [4.59, 0.325, 18.363], [6.556, 4.1, 20.963], [10.058, 5.468, 22.434], [10.054, 0.218, 22.446], [10.009, 1.91, 18.373], [1.305, 8.232, 20.678], [10.015, 4.783, 18.704], [8.472, 7.467, 17.311], [1.305, 6.759, 22.066], [4.821, 7.002, 16.652], [3.307, 2.838, 17.222], [8.307, 2.987, 20.68], [8.796, -0.428, 16.396], [10.284, 4.003, 15.095], [6.907, 8.272, 15.242], [6.389, 8.357, 17.115], [4.813, 0.261, 20.485], [8.306, 5.514, 20.48], [3.053, 7.908, 22.496], [6.652, -0.589, 18.557], [10.374, 6.819, 14.928], [3.088, 9.377, 18.804], [4.283, 5.759, 15.049], [1.306, 1.513, 22.071], [8.094, 5.763, 18.401], [4.805, 6.761, 22.069], [6.384, 6.957, 18.602], [8.187, 4.578, 16.868], [10.058, 4.098, 20.963], [3.056, 5.465, 22.438], [1.31, 5.509, 20.48], [10.054, 7.909, 22.493], [3.056, 9.346, 20.968], [1.021, 5.335, 14.264], [6.555, 5.468, 22.437], [6.556, 7.91, 22.495], [8.307, 0.266, 20.485], [1.473, 5.537, 18.38], [1.308, 2.98, 20.676], [4.609, 4.434, 16.612], [3.057, 2.659, 22.493], [3.057, 4.098, 20.963], [8.305, 6.764, 22.065], [4.807, 1.514, 22.067], [3.058, 0.217, 22.438], [8.7, 0.415, 18.398], [1.302, 0.26, 20.488], [8.654, 1.396, 13.92], [1.438, 4.001, 17.064], [6.556, 9.352, 20.97], [9.835, 3.46, 16.972], [9.931, 9.558, 18.811], [4.62, 9.477, 16.817], [8.306, 1.514, 22.072], [2.521, 6.474, 15.475], [2.982, 1.542, 18.619], [6.56, 0.219, 22.445], [3.136, 6.741, 18.532], [1.816, -0.032, 13.828], [2.929, 8.202, 17.183], [5.436, 1.67, 13.618], [0.79, 3.888, 12.732], [6.588, 3.222, 17.056], [6.844, 3.771, 12.511], [9.244, 8.946, 14.181], [10.314, 2.637, 13.909], [1.188, 1.175, 18.94], [9.24, 6.432, 9.8], [10.436, 7.842, 13.289], [5.818, 2.574, 10.472], [5.155, 1.904, 17.303], [0.108, 1.197, 15.433]]}, "run_times": ["melt and quench of 2 cells with the learned potential PET-MAD, 64 runs (156 atoms): 1,979 to 5,468 s each on 4 vCPUs (AMD EPYC, Intel Xeon).", "r²SCAN relaxation, 126 runs (156 atoms): 79 to 797 s each on 16 vCPUs (AMD EPYC, Intel Xeon).", "HSE06 single point, 4 runs (156 atoms): 360 to 636 s each on 16 vCPUs (AMD EPYC, Intel Xeon)."]}